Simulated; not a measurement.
{"formula": "Ca5Zn4Ge", "space_group": "P4/mmm", "property": "relaxed structure and formation energy", "method": {"name": "r²SCAN", "program": "dft", "known_error": "On alloys and other crystals with few anions or none in our tests, it missed measured formation enthalpies by 0.05 eV per atom and volumes by 1.5% on average. Its competing phases and elements may have used any of our builds. Put on one zero, their energies agreed within 0.13 meV per atom in nine of ten, but about one magnetic run in fifty ended in another state."}, "notes": ["A learned potential took the relaxation's first steps, and DFT finished it. No distortion of lower symmetry was looked for, except any that an order of spins or orbitals brings, so the crystal may be unstable against one.", "The hull is built from a list of measured and predicted phases of these elements, in the same method. Most of those were relaxed by a learned potential and then loosely by DFT, which in a few left the potential's cell as it was.", "The states at the Fermi level are averaged over about 0.1 eV.", "A label such as Ca1 counts that element's sites, in the structure's order.", "The formation energy is relative to fcc Ca, hcp Zn and diamond Ge.", "Our list of phases has no other structure of this formula, so none was compared."], "structure": {"cell": {"a": 3.646, "c": 18.217}, "sites": [["Ca", "1a", 0, 0, 0], ["Ca", "2g", 0, 0, 0.2014], ["Ca", "2g", 0, 0, 0.4029], ["Zn", "2h", 0.5, 0.5, 0.0987], ["Zn", "2h", 0.5, 0.5, 0.3002], ["Ge", "1d", 0.5, 0.5, 0.5]], "relaxed_in": "r²SCAN", "before_relaxation": {"source": "a calculated one from the Alexandria database", "space_group": "P4/mmm", "cell": {"a": 3.646, "c": 18.524}, "sites": [["Ca", "1a", 0, 0, 0], ["Ca", "2g", 0, 0, 0.2009], ["Ca", "2g", 0, 0, 0.4015], ["Zn", "2h", 0.5, 0.5, 0.0993], ["Zn", "2h", 0.5, 0.5, 0.2996], ["Ge", "1d", 0.5, 0.5, 0.5]]}}, "values": {"formation_energy_eV_per_atom": -0.304, "energy_above_hull_meV_per_atom": 109, "cohesive_energy_eV_per_atom": 2.32, "band_gap_eV": 0.0, "states_at_fermi_level_per_eV_per_atom": 0.59, "unenhanced_sommerfeld_coefficient_mJ_per_K2_per_mol_of_atoms": 1.39, "density_g_per_cm3": 3.67, "volume_Å3_per_atom": 24.21, "magnetic_order": "none", "dimensions_of_bonding": 3, "is_polar": false, "nearest_neighbours_Å": {"Ca–Ge": 3.13, "Ca–Zn": 3.14}, "neighbours": {"Ca1": "8 Zn at 3.14 Å and 6 Ca (4 at 3.65 and 2 at 3.67 Å)", "Ca2": "8 Zn (4 at 3.14 and 4 at 3.19 Å) and 6 Ca (4 at 3.65 and 2 at 3.67 Å)", "Ca3": "4 Ge at 3.13 Å, 4 Zn at 3.19 Å and 6 Ca (1 at 3.54, 4 at 3.65 and 1 at 3.67 Å)", "Zn1": "8 Ca (4 at 3.14 and 4 at 3.19 Å)", "Zn2": "8 Ca (4 at 3.14 and 4 at 3.19 Å)", "Ge": "8 Ca at 3.13 Å [cube]"}, "shortest_distances_of_other_pairs_Å": {"Zn–Zn": 3.6, "Zn–Ge": 3.64, "Ge–Ge": 3.65}, "lowest_mixture_of_other_formulas": [{"formula": "CaZn", "space_group": "Pnma", "share_of_atoms": 0.4, "formation_energy_eV_per_atom": -0.252, "structure_is_by_analogy": true}, {"formula": "CaZn2", "space_group": "Imma", "share_of_atoms": 0.3, "formation_energy_eV_per_atom": -0.318, "structure_is_from": "the Materials Project"}, {"formula": "Ca2Ge", "space_group": "Pnma", "share_of_atoms": 0.3, "formation_energy_eV_per_atom": -0.723, "structure_is_from": "the Materials Project"}], "energy_above_that_mixture_meV_per_atom": 109}, "notes_on_the_results": {"notes": ["No lower state came from starting with parallel or opposed spins."]}, "run_times": {"relaxation_and_ground_state": ["The learned potential PET-MAD, first guess at the structure, which DFT may not use (10 atoms): 20 s on 4 vCPUs (Intel Xeon).", "r²SCAN single point, 11 runs: from 9 s (10 atoms, 128 k-points, light settings) to 37 s (20 atoms, 64 k-points, spin-polarised, light settings) on 4 vCPUs, summing to 3.9 min.", "r²SCAN relaxation (10 atoms, 162 k-points, 4 steps): 9 s on 16 vCPUs (AMD EPYC).", "r²SCAN single point with band energies (10 atoms, 256 k-points, bands at 124 k-points): 10 s on 16 vCPUs (AMD EPYC).", "Together these used 22 vCPU-minutes."]}}